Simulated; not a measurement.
{"formula": "Cs2AgAuCl6", "space_group": "Fm-3m", "property": "Mössbauer parameters", "of": {"nucleus": "197Au"}, "method": {"name": "r²SCAN+rVV10", "program": "dft", "known_error": "In our tests on ten salts, and no alloy, its splittings missed the measured ones by 0.4 mm/s on average, and by as much where they were small."}, "notes": ["The parameters are for atoms at rest. They are calculated with harder PAW data than usual. Velocities are for the γ ray of 77.3 keV.", "The line was fitted to shifts from −1.47 to +2.45 mm/s, so one outside that range may be further off.", "The values leave out spin–orbit coupling.", "The remaining notes are on the crystal's structure and ground state.", "A real form can lie above another if it is made at high pressure or temperature. DFT can also misrank two forms, as r²SCAN puts rutile above anatase, and hcp Co above bcc."], "caution": "The crystal's structure or ground state is in some doubt; see the notes after the results.", "structure": {"cell": {"a": 10.216}, "sites": [["Cs", "8c", 0.25, 0.25, 0.25], ["Ag", "4a", 0, 0, 0], ["Au", "4b", 0.5, 0.5, 0.5], ["Cl", "24e", 0.2526, 0, 0]], "relaxed_in": "r²SCAN+rVV10", "starting_structure": "a calculated one from the Materials Project"}, "values": {"sites": {"Au": {"isomer_shift_mm_per_s": null, "quadrupole_splitting_mm_per_s": 0}}}, "ground_state": {"method": "r²SCAN+rVV10", "program": "dft", "energy_above_hull_meV_per_atom": 32, "magnetic_order": "none"}, "notes_on_the_results": {"notes": ["At Au the isomer shift comes out as −3.32 mm/s.", "By Löwdin's projections, Au's d orbitals hold 9.41 electrons. These counts move charge from anions to cations, so they compare only between sites with like neighbours, and to about 0.03 electron.", "The isomer shift is against a source in Pt, from the density at the nucleus by a straight line that is fitted to the measured shifts of 12 sites. It misses those by nearly a fifth of their range, so the shift isn't given as a value.", "The remaining notes are on the crystal's structure and ground state.", "The crystal lies 32 meV per atom above another structure of this formula, a measured one (COD 1010202) in space group I4/mmm.", "In our runs, under 1% of the halogen-rich crystals that began from a measured structure were metals without moments. So the real crystal may distort, split its valences or take moments, and have a gap, though HSE06 seldom opened one in such a metal's own structure."]}, "run_times": {"this_property": ["r²SCAN+rVV10 single point with electric field gradients (10 atoms, 12×12×12 k-mesh, 800 eV cutoff): 25 s on 16 vCPUs (AMD EPYC).", "r²SCAN+rVV10 single point with electric field gradients (10 atoms, 9×9×9 k-mesh, 800 eV cutoff): 44 s on 4 vCPUs (AMD EPYC).", "r²SCAN+rVV10 single point (10 atoms, 7×7×7 k-mesh): 14 s on 4 vCPUs (AMD EPYC).", "Together these used 11 vCPU-minutes."]}}